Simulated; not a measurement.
{"formula": "Ca2Al2SnSi6O18(OH)2·2H2O", "space_group": "P2_1/c", "property": "relaxed structure and formation energy", "method": {"name": "r²SCAN", "program": "dft", "known_error": "On oxides and halides in our tests, it missed measured formation enthalpies by 0.07 eV per atom and volumes by 1% on average. Its competing phases and elements may have used any of our builds. Put on one zero, their energies agreed within 0.13 meV per atom in nine of ten, but about one magnetic run in fifty ended in another state."}, "notes": ["The values with spin–orbit coupling rest on a further run, with no atom moved. All the others leave it out.", "The hull is built from a list of measured and predicted phases of these elements, in the same method. Most of those were relaxed by a learned potential and then loosely by DFT, which in a few left the potential's cell as it was.", "A label such as H1 counts that element's sites, in the structure's order.", "Our list of phases has no other structure of this formula, so none was compared.", "The gap in r²SCAN is typically 20 to 30% too narrow, by our tests."], "structure": {"cell": {"a": 7.468, "b": 7.732, "c": 15.802, "beta": 101.2}, "sites": [["Ca", "4e", 0.0018, 0.1867, 0.7991], ["Al", "4e", 0.3159, 0.5257, 0.2295], ["Sn", "2a", 0, 0, 0], ["H", "4e", 0.1663, 0.5268, 0.8787], ["H", "4e", 0.2113, 0.6356, 0.3591], ["H", "4e", 0.2815, 0.0135, 0.3093], ["Si", "4e", 0.2877, 0.6717, 0.0445], ["Si", "4e", 0.3088, 0.1483, 0.1663], ["Si", "4e", 0.3338, 0.216, 0.4923], ["O", "4e", 0.1415, 0.0241, 0.1241], ["O", "4e", 0.1554, 0.007, 0.3184], ["O", "4e", 0.1654, 0.6963, 0.4795], ["O", "4e", 0.162, 0.1701, 0.9459], ["O", "4e", 0.1782, 0.6068, 0.2984], ["O", "4e", 0.2288, 0.6476, 0.1369], ["O", "4e", 0.2357, 0.1875, 0.7143], ["O", "4e", 0.2701, 0.0141, 0.4931], ["O", "4e", 0.4114, 0.223, 0.0912], ["O", "4e", 0.4502, 0.0399, 0.237], ["O", "4e", 0.4964, 0.227, 0.4381]], "relaxed_in": "r²SCAN", "before_relaxation": {"source": "a measured one from the Crystallography Open Database", "space_group": "P2_1/c", "cell": {"a": 7.445, "b": 7.696, "c": 15.82, "beta": 101.29}, "sites": [["Ca", "4e", 0.0023, 0.189, 0.8004], ["Al", "4e", 0.3172, 0.5222, 0.2293], ["Sn", "2a", 0, 0, 0], ["H", "4e", 0.14, 0.525, 0.863], ["H", "4e", 0.204, 0.616, 0.35], ["H", "4e", 0.239, 0.002, 0.316], ["Si", "4e", 0.2868, 0.6699, 0.0447], ["Si", "4e", 0.3089, 0.1451, 0.1663], ["Si", "4e", 0.3356, 0.218, 0.4934], ["O", "4e", 0.1405, 0.0227, 0.123], ["O", "4e", 0.1518, 0.0028, 0.3194], ["O", "4e", 0.161, 0.6996, 0.4804], ["O", "4e", 0.1645, 0.1671, 0.9468], ["O", "4e", 0.1805, 0.604, 0.2979], ["O", "4e", 0.2308, 0.6455, 0.1373], ["O", "4e", 0.2363, 0.1909, 0.7146], ["O", "4e", 0.2713, 0.0166, 0.4945], ["O", "4e", 0.4129, 0.2209, 0.0921], ["O", "4e", 0.4493, 0.0352, 0.2364], ["O", "4e", 0.4979, 0.2285, 0.4395]]}}, "values": {"formation_energy_eV_per_atom": -2.598, "energy_above_hull_meV_per_atom": 0, "cohesive_energy_eV_per_atom": 5.65, "band_gap_eV": 5.24, "gap_is_direct": false, "least_direct_gap_eV": 5.37, "density_g_per_cm3": 2.89, "volume_Å3_per_atom": 11.48, "magnetic_order": "none", "formation_energy_with_spin_orbit_eV_per_atom": -2.597, "band_gap_with_spin_orbit_eV": 5.24, "least_direct_gap_with_spin_orbit_eV": 5.37, "dimensions_of_bonding": 3, "is_polar": false, "nearest_neighbours_Å": {"H–O": 0.97, "Si–O": 1.6, "Al–O": 1.73, "Sn–O": 2.02, "Ca–O": 2.4}, "neighbours": {"Ca": "8 O at 2.40 to 2.62 Å", "Al": "4 O (1 at 1.73, 2 at 1.75 and 1 at 1.76 Å) [AlO₄ tetrahedron, angles 99 to 118°]", "Sn": "6 O (2 at 2.02, 2 at 2.05 and 2 at 2.08 Å) [SnO₆ octahedron, angles 84 to 96°]", "H1 and H3": "1 O at 0.98 Å, facing 1 O at 1.85 to 1.87 Å (O–H···O 148 to 151°)", "H2": "1 O at 0.97 Å, facing 1 O at 2.05 Å (O–H···O 156°)", "Si1, Si2 and Si3": "4 O at 1.60 to 1.64 Å [SiO₄ tetrahedron, angles 105 to 116°]", "O1 and O4": "1 Si at 1.61 Å, 1 Sn at 2.05 to 2.08 Å (Si–O–Sn 129 to 132°) and 1 Ca at 2.40 Å", "O2": "2 H at 0.98 Å (105° apart) and 2 Ca at 2.49 and 2.62 Å (Ca–O–Ca 109°)", "O3": "1 Si at 1.60 Å and 1 Sn at 2.02 Å (Si–O–Sn 132°)", "O5": "1 H at 0.97 Å, 1 Al at 1.75 Å and 2 Ca at 2.43 and 2.62 Å", "O6 and O7": "1 Si at 1.62 to 1.63 Å, 1 Al at 1.75 to 1.76 Å (Si–O–Al 131 to 134°) and 1 Ca at 2.40 to 2.51 Å", "O8, O9 and O11": "2 Si at 1.62 to 1.64 Å (132 to 148° apart)", "O10": "1 Si at 1.61 Å and 1 Al at 1.73 Å (Si–O–Al 137°)"}, "shortest_distances_of_other_pairs_Å": {"Si–Si": 2.98, "Al–Si": 3.08, "Ca–Al": 3.22, "Sn–Si": 3.31, "Ca–Sn": 3.49, "Ca–Si": 3.59}, "lowest_mixture_of_other_formulas": [{"formula": "CaAl2Si2O7(OH)2·H2O", "space_group": "Pna2_1", "share_of_atoms": 0.487, "formation_energy_eV_per_atom": -2.567, "structure_is_from": "the Materials Project"}, {"formula": "SiO2", "space_group": "P3_221", "share_of_atoms": 0.231, "formation_energy_eV_per_atom": -3.021, "structure_is_from": "the Materials Project"}, {"formula": "CaSnSiO5", "space_group": "C2/c", "share_of_atoms": 0.205, "formation_energy_eV_per_atom": -2.752, "structure_is_from": "the Materials Project"}, {"formula": "H2O", "space_group": "Cmc2_1", "share_of_atoms": 0.077, "formation_energy_eV_per_atom": -1.045, "structure_is_from": "the Materials Project"}], "energy_above_that_mixture_meV_per_atom": -5}, "measured": ["Measured at 295 K: a = 7.445 Å, b = 7.696 Å, c = 15.820 Å and β = 101.29° (Uchida et al., Acta Crystallographica E, 2007; COD 2212176). The relaxed volume is 0.7% larger. In the measured cell, the relaxed fractional coordinates put every atom but H within 0.05 Å of its measured place, and every H within 0.37 Å. A measured place of H is often rough, above all where it was found with X-rays, which hardly see H and put it too near the atom that it is bonded to.", "Measured: density 2.93 g/cm³ (eakerite, calculated from X-ray cell).", "Measured: density 2.93 g/cm³ (eakerite, single crystal)."], "notes_on_the_results": {"notes": ["DFT reaches this structure both by itself and after a learned potential has taken the relaxation's first steps. No distortion of lower symmetry was looked for, except any that an order of spins or orbitals brings, so the crystal may be unstable against one.", "Through its 8 O, Ca shares edges with 2 Ca, 2 Al and 1 Sn, and corners with 4 Si. Through its 4 O, Al shares edges with 2 Ca, and corners with 3 Si. Through its 6 O, Sn shares edges with 2 Ca, and corners with 6 Si. Through its 4 O, Si1 shares corners with 1 Ca, 1 Al, 1 Sn and 2 Si (Si–O–Si 135 to 148°). Through its 4 O, Si2 shares corners with 2 Ca, 2 Al, 1 Sn and 1 Si (Si–O–Si 132°). Through its 4 O, Si3 shares corners with 1 Ca, 1 Sn and 3 Si (Si–O–Si 132 to 148°).", "The formation energy is relative to fcc Ca, fcc Al, grey Sn, H₂ molecules, diamond Si and O₂ molecules.", "The relaxed crystal is itself among the listed phases, one from the Materials Project, and the Materials Project or the COD lists a sample in its space group.", "No moments survive from a start with parallel spins.", "The band gap is indirect, from the zone-boundary point k = (0.5, 0.5, −0.5) to Γ. The least direct gap lies at Γ. Here k is in the reciprocal axes of the conventional cell."]}, "run_times": {"relaxation_and_ground_state": ["The learned potential PET-MAD, first guess at the structure, which DFT may not use (78 atoms): 22 s on 4 vCPUs (AMD EPYC).", "r²SCAN single point, 4 runs (78 atoms): from 15 s (8 k-points) to 27 s (48 k-points) on 16 vCPUs (AMD EPYC), summing to 87 s.", "r²SCAN relaxation, 2 runs (78 atoms): 19 s (8 k-points, 7 steps) and 22 s (12 k-points, 6 steps) on 16 vCPUs (AMD EPYC).", "r²SCAN single point with band energies, 2 runs (78 atoms, 12 k-points): 29 s (bands at 26 k-points) and 74 s (bands at 59 k-points) on 16 vCPUs (AMD EPYC).", "r²SCAN+SOC single point with band energies (78 atoms, 8 k-points, bands at 12 k-points): 64 s on 16 vCPUs (AMD EPYC).", "Together these used 80 vCPU-minutes."]}}